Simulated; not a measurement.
{"formula": "Bi2Pt2O7", "space_group": "Fd-3m", "property": "phonon spectrum", "method": {"name": "harmonic phonons by finite displacements in r²SCAN", "program": "Our DFT code for the forces and phonopy 4.13 for the interpolation, with our own scripts for the force constants and sums", "known_error": "In our tests of r²SCAN, 11 of 136 crystals with a measured structure had an imaginary mode, and in 7 crystals whose lowest mode was at 20i to 73i cm⁻¹, VASP's lay within 9 cm⁻¹ of it."}, "notes": ["The force constants are from frozen waves at 3 distinct wavevectors, on a superlattice that is at least 14 Å across.", "The LO–TO splitting is from Born charges and ε∞ found by perturbation theory in our DFT code with r²SCAN.", "The zone's boundary is listed only where a wave doubles the cell.", "The dispersion's lines are in the reciprocal axes of the conventional cell, and run from Γ up to the wave that doubles the primitive cell. A point with * is interpolated, which is least sure for the lowest branches, and can make a real mode imaginary. At ζ = 0 the longitudinal modes have their shift for that direction.", "A negative frequency is an imaginary one.", "The vibrations are calculated without spin–orbit coupling, which can shift them with such heavy atoms.", "The remaining notes are on the crystal's structure and ground state.", "The ground state's two gaps alone don't show whether spin–orbit coupling has inverted the bands.", "With spin–orbit coupling a gap in r²SCAN is usually too narrow, unless the bands are inverted, so it needn't be nearer the real one than the gap without."], "caution": "Some of these results are doubtful; see the notes after them.", "values": {"has_imaginary_modes": true, "most_imaginary_frequency_cm-1": -16, "most_imaginary_at": "L", "highest_frequency_cm-1": 656, "optical_frequencies_at_gamma_cm-1": [-12, -12, -12, 28, 28, 28, 79, 79, 104, 104, 104, 162, 162, 162, 166, 166, 166, 191, 191, 195, 195, 195, 204, 226, 235, 235, 235, 298, 298, 298, 303, 303, 303, 312, 312, 312, 427, 427, 438, 438, 438, 491, 500, 514, 514, 514, 515, 515, 515, 528, 528, 577, 577, 577, 597, 597, 597, 626, 626, 626, 651, 651, 651], "frequencies_at_zone_boundary_cm-1": {"L": [-16, 34, 34, 61, 61, 77, 77, 94, 94, 95, 95, 113, 128, 129, 129, 138, 152, 160, 160, 175, 190, 190, 191, 191, 193, 211, 212, 212, 257, 277, 277, 287, 288, 308, 317, 317, 342, 342, 357, 415, 422, 422, 453, 453, 454, 454, 458, 489, 498, 500, 500, 545, 545, 550, 583, 583, 599, 615, 623, 623, 624, 625, 625, 649, 649, 653], "X": [19, 19, 65, 65, 72, 72, 86, 86, 107, 107, 112, 112, 126, 126, 154, 154, 157, 157, 159, 159, 165, 165, 178, 178, 206, 206, 219, 219, 272, 272, 289, 289, 293, 293, 307, 307, 349, 349, 397, 397, 436, 436, 439, 439, 457, 457, 463, 463, 476, 476, 513, 513, 563, 563, 588, 588, 617, 617, 625, 625, 626, 626, 633, 633, 651, 651]}, "dispersion_cm-1": {"(ζ, 0, 0)": {"ζ = 0": [-12, -12, -12, 0, 0, 0, 28, 28, 34, 79, 79, 104, 104, 112, 162, 162, 162, 166, 166, 181, 191, 191, 195, 195, 204, 226, 232, 235, 235, 235, 298, 298, 303, 303, 303, 312, 312, 312, 324, 427, 427, 438, 438, 438, 491, 500, 514, 514, 515, 515, 515, 520, 528, 528, 577, 577, 597, 597, 597, 620, 626, 626, 626, 651, 651, 651], "ζ = 1/2*": [14, 14, 39, 44, 44, 71, 71, 76, 83, 92, 98, 100, 100, 128, 144, 144, 158, 169, 169, 178, 184, 191, 191, 192, 197, 215, 218, 218, 247, 272, 291, 291, 294, 303, 303, 308, 327, 336, 336, 426, 428, 429, 435, 435, 473, 483, 490, 490, 493, 504, 517, 517, 547, 552, 582, 582, 605, 605, 609, 622, 627, 627, 628, 647, 651, 651], "ζ = 1": [19, 19, 65, 65, 72, 72, 86, 86, 107, 107, 112, 112, 126, 126, 154, 154, 157, 157, 159, 159, 165, 165, 178, 178, 206, 206, 219, 219, 272, 272, 289, 289, 293, 293, 307, 307, 349, 349, 397, 397, 436, 436, 439, 439, 457, 457, 463, 463, 476, 476, 513, 513, 563, 563, 588, 588, 617, 617, 625, 625, 626, 626, 633, 633, 651, 651]}, "(ζ, ζ, 0)": {"ζ = 0": [-12, -12, -12, 0, 0, 0, 28, 28, 34, 79, 79, 104, 104, 112, 162, 162, 162, 166, 166, 181, 191, 191, 195, 195, 204, 226, 232, 235, 235, 235, 298, 298, 303, 303, 303, 312, 312, 312, 324, 427, 427, 438, 438, 438, 491, 500, 514, 514, 515, 515, 515, 520, 528, 528, 577, 577, 597, 597, 597, 620, 626, 626, 626, 651, 651, 651], "ζ = 1/2*": [8, 39, 44, 55, 58, 72, 72, 86, 95, 105, 106, 108, 117, 132, 141, 143, 147, 150, 171, 174, 185, 188, 191, 194, 202, 213, 227, 228, 244, 266, 273, 286, 306, 306, 312, 318, 336, 341, 344, 413, 423, 423, 432, 456, 456, 465, 469, 481, 499, 499, 515, 538, 545, 545, 584, 589, 606, 611, 612, 625, 626, 627, 629, 644, 649, 655], "ζ = 1": [19, 19, 65, 65, 72, 72, 86, 86, 107, 107, 112, 112, 126, 126, 154, 154, 157, 157, 159, 159, 165, 165, 178, 178, 206, 206, 219, 219, 272, 272, 289, 289, 293, 293, 307, 307, 349, 349, 397, 397, 436, 436, 439, 439, 457, 457, 463, 463, 476, 476, 513, 513, 563, 563, 588, 588, 617, 617, 625, 625, 626, 626, 633, 633, 651, 651]}, "(ζ, ζ, ζ)": {"ζ = 0": [-12, -12, -12, 0, 0, 0, 28, 28, 34, 79, 79, 104, 104, 112, 162, 162, 162, 166, 166, 181, 191, 191, 195, 195, 204, 226, 232, 235, 235, 235, 298, 298, 303, 303, 303, 312, 312, 312, 324, 427, 427, 438, 438, 438, 491, 500, 514, 514, 515, 515, 515, 520, 528, 528, 577, 577, 597, 597, 597, 620, 626, 626, 626, 651, 651, 651], "ζ = 1/4*": [-15, 25, 25, 36, 36, 57, 57, 75, 82, 82, 101, 104, 104, 120, 148, 148, 157, 168, 168, 185, 185, 185, 194, 194, 200, 217, 222, 222, 245, 259, 286, 286, 297, 309, 309, 311, 330, 330, 332, 425, 425, 429, 436, 436, 472, 494, 494, 494, 505, 505, 510, 539, 539, 539, 580, 580, 598, 607, 607, 618, 625, 628, 628, 650, 650, 652], "ζ = 1/2": [-16, 34, 34, 61, 61, 77, 77, 94, 94, 95, 95, 113, 128, 129, 129, 138, 152, 160, 160, 175, 190, 190, 191, 191, 193, 211, 212, 212, 257, 277, 277, 287, 288, 308, 317, 317, 342, 342, 357, 415, 422, 422, 453, 453, 454, 454, 458, 489, 498, 500, 500, 545, 545, 550, 583, 583, 599, 615, 623, 623, 624, 625, 625, 649, 649, 653]}}, "density_of_states": {"bin_width_cm-1": 40, "percent_of_modes": [3, 7, 8, 9, 10, 5, 4, 9, 4, 1, 6, 6, 6, 4, 3, 11, 4], "percent_imaginary": 0.4}, "mean_frequency_cm-1": null, "zero_point_energy_meV_per_atom": null, "vibrational_entropy_J_per_K_mol_atoms": null, "isochoric_heat_capacity_J_per_K_mol_atoms": null}, "structure": {"origin_choice": 2, "cell": {"a": 10.423}, "sites": [["Bi", "16c", 0, 0, 0], ["Pt", "16d", 0.5, 0.5, 0.5], ["O", "8a", 0.125, 0.125, 0.125], ["O", "48f", 0.4183, 0.125, 0.125]], "relaxed_in": "r²SCAN", "starting_structure": "a calculated one from the Materials Project"}, "ground_state": {"method": "r²SCAN", "program": "our DFT code", "energy_above_hull_meV_per_atom": 11, "magnetic_order": "none"}, "notes_on_the_results": {"notes": ["There are imaginary modes at 2 of the 3 wavevectors that were calculated. The lowest calculated mode is 16i cm⁻¹ at L. It has 100% of its kinetic energy on Bi, and moves the atoms mostly across the wavevector. Bi moves furthest. So the crystal would probably distort at 0 K, unless zero-point motion prevents it. Heat can make such a structure stable, which harmonic phonons can't show.", "The optical frequencies at Γ are without the shift of the longitudinal modes, which takes none above the highest.", "The sums over the modes don't count as values, since they need every mode to be real. With every imaginary mode, which is 0.4% of all, taken as a real one of the same size, the sums over the zone give a mean frequency of 327 cm⁻¹, a zero-point energy of 60.8 meV per atom, and at 298 K an entropy of 23.5 and a heat capacity of 19.6 J/(K·mol of atoms). The lowest gap in the spectrum runs from 563 to 577 cm⁻¹.", "The remaining notes are on the crystal's structure and ground state.", "In our tests on compounds of Rh, Ir, Pd, Pt or Au with oxygen or a halogen, so narrow a gap in r²SCAN was typically 45 to 65% narrower than HSE06's, which may itself be too wide."]}, "run_times": {"this_property": ["Our DFT code, r²SCAN single point (22 atoms, 128 k-points): 17 s on 4 vCPUs (AMD EPYC).", "Our DFT code, r²SCAN single point, 19 runs: from 24 s (22 atoms, 128 k-points) to 1.8 min (44 atoms, 64 k-points) on 16 vCPUs (AMD EPYC), summing to 21 min.", "Our DFT code, r²SCAN DFPT permittivity and Born charges with their ground state (22 atoms, 5×5×5 k-mesh, further k-points of its own for the field's response): 17 s on 16 vCPUs (AMD EPYC).", "phonopy, phonon spectrum and thermal properties from given force constants (22 atoms): 7 s on 4 vCPUs (Intel Xeon).", "phonopy, phonon density of states from given force constants (22 atoms): 2 s on 4 vCPUs (Intel Xeon).", "phonopy, phonon dispersion from given force constants (22 atoms): 2 s on 4 vCPUs (Intel Xeon).", "Together these used 5.7 vCPU-hours."]}}